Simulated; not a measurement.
{"formula": "Rb2NaMnBr6", "space_group": "Fm-3m", "property": "electric field gradients and quadrupole couplings", "method": {"name": "r²SCAN+U+rVV10 (U = 1.7 eV on Mn)", "program": "dft", "known_error": "In our tests on 74 crystals, none a known magnet or with a U, 83 quadrupole couplings lay typically 10% from the measured ones, but small ones can be far off, and in four salts with nearly degenerate d orbitals Fe's Mössbauer splittings were mostly 1.6 to 3 times too large."}, "notes": ["The gradients are for atoms at rest. Vzz is the tensor's principal value of largest size. A coupling is the size of eQVzz/h, for the isotope's tabulated quadrupole moment Q (Stone, IAEA, INDC(NDS)-0833, 2021).", "The gradients are those of the magnetic state, whose order, uneven filling of the orbitals or slight distortion can give a site a gradient or an asymmetry that the structure's symmetry forbids. Where it makes a site's atoms differ, the largest is given. An NQR line leaves out the hyperfine field of that order, which would split it.", "The remaining notes are on the crystal's structure and ground state.", "r²SCAN+U+rVV10 can choose the wrong magnetic order, or give one to a crystal that really has none."], "caution": "The crystal's structure or ground state is in some doubt; see the notes after the results.", "values": {"sites": {"Rb": {"Vzz_1e21_V_per_m2": 0.0}, "Na": {"Vzz_1e21_V_per_m2": 0.0}, "Mn": {"Vzz_1e21_V_per_m2": 0.0}, "Br": {"Vzz_1e21_V_per_m2": 27.1, "asymmetry": 0.0, "Vzz_axis": "along ⟨100⟩ (along its bonds to Mn and Na)", "isotope": "79Br", "quadrupole_coupling_size_MHz": 202, "highest_NQR_line_MHz": 101}}}, "structure": {"cell": {"a": 10.73}, "sites": [["Rb", "8c", 0.25, 0.25, 0.25], ["Na", "4a", 0, 0, 0], ["Mn", "4b", 0.5, 0.5, 0.5], ["Br", "24e", 0.2612, 0, 0]], "relaxed_in": "r²SCAN+U+rVV10 (U = 1.7 eV on Mn)", "starting_structure": "a calculated one from the Alexandria database"}, "ground_state": {"method": "r²SCAN+U+rVV10", "program": "dft", "energy_above_hull_meV_per_atom": 49, "magnetic_order": "ferromagnetic"}, "notes_on_the_results": {"notes": ["Among the atoms of Br, Vzz lies along 3 different directions.", "By Löwdin's projections, Br's p orbital along the axis of Vzz holds 1.72 electrons, and the two across it 1.95 each on average. These counts move charge from anions to cations, so they compare only between sites with like neighbours, and to about 0.03 electron. In our tests such counts followed large changes of a gradient, but not always those of about 10%.", "The remaining notes are on the crystal's structure and ground state.", "The Mn ions lie on a symmetry axis and, by a rough count from the net moment, may have their d level partly filled. Uniform strains that split it led to no clearly lower state, but no run started from a Jahn–Teller distortion that alternates from ion to ion. So r²SCAN+U+rVV10 could have missed a gap that needs such a distortion, or an order of the orbitals or charges.", "The electrons with a U may settle in several states, and this is the lowest that a search found in this cell.", "The crystal comes out as a metal with its U, which suits insulators: a U favours moments, and an order of charges or orbitals that would open a gap can be missed."]}, "run_times": {"this_property": ["r²SCAN+U+rVV10 single point with electric field gradients, 2 runs (10 atoms, spin-polarised): 12 s (9×9×9 k-mesh) and 19 s (11×11×11 k-mesh) on 16 vCPUs (AMD EPYC).", "r²SCAN+U+rVV10 single point (10 atoms, 8×8×8 k-mesh, spin-polarised): 12 s on 16 vCPUs (AMD EPYC).", "Together these used 11 vCPU-minutes."]}}